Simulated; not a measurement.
{"formula": "KInP2O7", "space_group": "P2_1/c", "property": "orbital make-up of the electronic states", "method": {"name": "r²SCAN, with Löwdin's projections of the states", "program": "our DFT code", "known_error": "In our tests on 61 crystals, our DFT code and VASP agreed within 0.05 eV on a centre and 1 point on a share nine times in ten, but another choice of orbitals often changes a share by 10 to 60% of itself, and typically moves a centre by 0.1 eV, or by 0.3 for an early metal's d and 0.7 for a metal's p."}, "notes": ["Our DFT code projects the states on free atoms' orbitals, made orthogonal by Löwdin's method, and our own script averages over energy, so counts and shares are approximate.", "A shell's centre is the mean energy of the middle 80% of its filled states, over all its element's atoms, and its marks are the means around their 10% and 90% points. Its count includes its share of the bonds, so a formally empty shell has one too.", "What a shell has below the lowest energy that is counted, as in the 2s bands of N, O and F, is left out, so its count can be short.", "Energies are from the valence-band top, and states are counted down to −12 eV, or −17 for K 3p and In 5s. A shell may have gaps between its marks, so its centre is a mean and needn't be a level. Weight in a distant band can pull a mark far out, and the centre too.", "The shares of the highest filled and the lowest empty state are means over any states that are degenerate with them. Those within 0.3 eV can differ, since a flatter band nearby can outweigh that state.", "These states are calculated without spin–orbit coupling, which would split In 5p.", "The remaining notes are on the crystal's structure and ground state.", "The gap in r²SCAN is typically 20 to 30% too narrow, by our tests."], "caution": "Some of these results are doubtful; see the notes after them.", "values": {"filled_shells": {"K 3p": {"electrons_per_atom": 6.0, "centre_eV": -11.02, "lower_mark_eV": -11.1, "upper_mark_eV": -11.0}, "In 5s": {"electrons_per_atom": 0.5, "centre_eV": -6.45, "lower_mark_eV": -8.3, "upper_mark_eV": -2.7}, "In 5p": {"electrons_per_atom": 0.8, "centre_eV": -4.73, "lower_mark_eV": -7.2, "upper_mark_eV": -1.9}, "P 3p": {"electrons_per_atom": 1.1, "centre_eV": -5.04, "lower_mark_eV": -8.4, "upper_mark_eV": -2.3}, "O 2p": {"electrons_per_atom": 5.0, "centre_eV": -2.63, "lower_mark_eV": -6.4, "upper_mark_eV": -0.5}}, "shares_within_0.3_eV_of_the_valence_band_top_percent": {"O 2p": 98, "the rest": 2}, "shares_within_0.3_eV_of_the_conduction_band_bottom_percent": {"In 5s": 32, "O 2p": 7, "In 5p": 2, "P 3p": 1, "the rest": 58}, "shares_of_the_highest_filled_state_percent": {"O 2p": 98, "the rest": 1}, "shares_of_the_lowest_empty_state_percent": {"In 5s": 30, "O 2p": 5, "In 5p": 1, "P 3p": 1, "the rest": 63}}, "structure": {"cell": {"a": 7.421, "b": 10.495, "c": 8.462, "beta": 106.81}, "sites": [["K", "4e", 0.1717, 0.1781, 0.0604], ["In", "4e", 0.2351, 0.5983, 0.2576], ["P", "4e", 0.1293, 0.6013, 0.8227], ["P", "4e", 0.4446, 0.6411, 0.6945], ["O", "4e", 0.0109, 0.0027, 0.2156], ["O", "4e", 0.0689, 0.7316, 0.7448], ["O", "4e", 0.1285, 0.5968, 0.999], ["O", "4e", 0.3235, 0.6075, 0.5229], ["O", "4e", 0.3427, 0.5757, 0.8192], ["O", "4e", 0.3586, 0.0846, 0.7611], ["O", "4e", 0.4623, 0.717, 0.2359]], "relaxed_in": "r²SCAN", "starting_structure": "a measured one from the Crystallography Open Database"}, "ground_state": {"method": "r²SCAN", "program": "our DFT code", "energy_above_hull_meV_per_atom": 0, "magnetic_order": "none"}, "notes_on_the_results": {"notes": ["The highest energy at which K 3p holds most of the states is −10.96 eV, and the next band begins 1.20 eV above that.", "The rest of the states lies in shells that aren't named, such as most elements' outer s, or in no orbital, as between the atoms. At the conduction-band bottom it is so large that the named shells are a poor description. Most metals' empty p shells aren't projected on, so their neighbours' counts and shares take in part of that weight."]}, "run_times": {"this_property": ["Our DFT code, r²SCAN single point with density of states (44 atoms, 36 k-points, 336-point k-mesh for the density of states): 2.0 min on 16 vCPUs (AMD EPYC)."]}}